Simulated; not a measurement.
{"formula": "EuPtSi", "space_group": "P2_13", "property": "magnetic ground state among collinear orders", "method": {"name": "r²SCAN", "program": "dft", "known_error": "On compounds whose moments are Eu's in our tests, it told rightly whether a magnet has a net moment or is an antiferromagnet in 40 of 65, gave a net moment to 25 of the 51 antiferromagnets, and gave moments to all 6 that have no magnetic order. Its competing phases and elements may have used one too. Put on one zero, their energies agreed within 0.13 meV per atom in nine of ten, but about one magnetic run in fifty ended in another state."}, "notes": ["The moments are spins alone, and a site's is that within a sphere whose radius is about 0.4 of its atom's shortest bond.", "The values with spin–orbit coupling rest on a further run, with no atom moved and the spins started along c. All the others leave it out.", "The polarisation is averaged over about 0.1 eV.", "Eu's filled 4f levels lie too high, and can add states of one spin at the Fermi level, so the polarisation may be far too large.", "r²SCAN puts Eu's filled 4f levels too high, which narrows the gap of a compound of divalent Eu or closes it, and its volume can be 5% too small.", "r²SCAN can choose the wrong magnetic order in a metal."], "caution": "Some of these results are doubtful; see the notes after them.", "structure": {"cell": {"a": 6.419}, "sites": [["Eu", "4a", 0.1241, 0.1241, 0.1241], ["Pt", "4a", 0.8336, 0.8336, 0.8336], ["Si", "4a", 0.4153, 0.4153, 0.4153]], "relaxed_in": "r²SCAN", "starting_structure": "a calculated one from the Materials Project"}, "values": {"magnetic_order": "ferromagnetic", "kind_of_order_is_decided_in_this_method": false, "net_moment_μB_per_formula_unit": 6.95, "magnetisation_T": 1.22, "site_moments_μB": {"Eu": 6.8}, "spin_polarisation_at_fermi_level_percent": 68, "with_spin_orbit": {"sizes_of_spin_moments_μB": {"Eu": 6.75}, "net_spin_moment_μB_per_formula_unit": 6.91}, "without_it_on_the_same_k_points": {"sizes_of_spin_moments_μB": {"Eu": 6.8}, "net_spin_moment_μB_per_formula_unit": 6.95}, "list_of_orders": [{"order": "parallel spins", "energy_meV_per_magnetic_atom": 0}, {"order": "spins opposed in 2/3 of the Eu–Eu pairs at 3.93 Å, 1/3 at 6.02 Å and 2/3 at 6.42 Å", "energy_meV_per_magnetic_atom": 3.3}, {"order": "spins opposed in half of the Eu–Eu pairs at 3.93 Å, half at 6.02 Å and all at 6.42 Å", "energy_meV_per_magnetic_atom": 3.3}, {"order": "spins opposed in 2/3 of the Eu–Eu pairs at 3.93 Å, 2/3 at 6.02 Å and 1/3 at 6.42 Å", "energy_meV_per_magnetic_atom": 4.0}]}, "measured": ["The measured magnetic order is antiferromagnetic, helical, k = (0.2, 0.3, 0), at 0.3 K, by neutron diffraction, on a single crystal (Kaneko et al., arXiv:1811.06661, 2018).", "A real order can be non-collinear, or repeat over a longer distance than any of the few arrangements that are calculated."], "ground_state": {"method": "r²SCAN", "program": "dft", "energy_above_hull_meV_per_atom": 0}, "notes_on_the_results": {"notes": ["By their coarse meshes of k-points, the list's energies can be several meV off.", "Learned potentials relaxed some other structures of this formula and put them higher, and DFT didn't calculate them, so one may still be lower.", "The magnetic order is undecided, since the lowest states are too close to rank with confidence. One of them has opposed spins and no net moment, and the values are for another.", "This is the lowest state found from eight collinear starts. The list's distances and energies, per Eu, are from rougher runs with fewer k-points, on the structure relaxed from parallel spins. With the full k-points, and relaxed only where that promised a gain, the best other state lies 2.2 meV per Eu higher. The list leaves out further states, from +5.5 up.", "Spin–orbit coupling takes the ground state's density of states at the Fermi level from 0.50 to 1.16 per eV per atom. So large a change may come from a sharp peak, and is then unreliable."]}}